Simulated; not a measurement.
{"formula": "PbFeO(BO3)", "space_group": "Pnma", "property": "relaxed structure and ground state", "method": {"name": "r²SCAN", "program": "VASP 6.6.1", "in_general": "The crystal is relaxed with density functional theory in VASP, a plane-wave PAW code, using r²SCAN, a meta-GGA functional, with spin. DFT starts from a learned potential's guess (PET-MAD or PET-OMat) where that lies near the starting structure, and from the starting structure too where the guess goes far. A few collinear magnetic orders are tried wherever a moment survives, and the relaxation keeps the starting symmetry unless such an order lowers it. All this is at 0 K, for perfectly ordered crystals, without zero-point energy, spin–orbit coupling, a Hubbard U or long-range dispersion forces. VASP gives the energies, forces and stresses, and our own optimiser moves the atoms and the cell, with the stress corrected for the finite cutoff.", "caveats": ["Spin–orbit coupling, which is left out, may narrow this gap. In our tests on 186 insulators with lead, pooled over methods from PBE and r²SCAN to hybrids and G₀W₀, it took 0.3 eV off the gap in the median, and up to 1.4."]}, "values": {"volume_Å3_per_atom": 12.61, "density_g_per_cm3": 6.35, "formation_energy_eV_per_atom": -1.915, "cohesive_energy_eV_per_atom": 5.47, "band_gap_eV": 1.58, "least_direct_gap_eV": 1.6, "magnetic_order": "antiferromagnetic", "net_spin_moment_μB_per_formula_unit": 0.0, "largest_atomic_spin_moment_μB": 3.83}, "structure": {"cell": {"a": 7.046, "b": 5.975, "c": 8.388}, "sites": [["Pb", "4c", 0.0645, 0.25, 0.356], ["Fe", "4a", 0, 0, 0], ["B", "4c", 0.28, 0.25, 0.7663], ["O", "4c", 0.1838, 0.25, 0.9091], ["O", "4c", 0.3971, 0.25, 0.386], ["O", "8d", 0.1696, 0.5501, 0.1951]], "relaxed_in": "r²SCAN", "starting_structure": "a measured one from the Crystallography Open Database", "before_relaxation": {"space_group": "Pnma", "cell": {"a": 7.009, "b": 5.941, "c": 8.334}, "sites": [["Pb", "4c", 0.0562, 0.25, 0.357], ["Fe", "4a", 0, 0, 0], ["B", "4c", 0.28, 0.25, 0.7657], ["O", "4c", 0.182, 0.25, 0.9106], ["O", "4c", 0.3929, 0.25, 0.3845], ["O", "8d", 0.1697, 0.5494, 0.195]]}}, "measured": ["Measured at an unlisted temperature: a = 7.009 Å, b = 5.941 Å and c = 8.334 Å (Park et al., Chemistry of Materials, 2003; COD 4000265). The relaxed volume is 1.8% larger. In the measured cell, the relaxed fractional coordinates put every atom within 0.06 Å of its measured place."], "notes_on_the_results": {"notes": ["Relaxed PbFeO(BO₃): space group Pnma, 28 atoms in the primitive cell, 12.61 Å³ per atom, 6.35 g/cm³", "Neighbours: Pb has 4 O (1 at 2.35 and 3 at 2.36 Å) [PbO₄, all to one side, with angles of 70, 75, 99 and 126°]. Fe has 6 O (2 at 1.92, 2 at 2.05 and 2 at 2.12 Å) [FeO₆ octahedron, uneven bonds, angles 82 to 98°]. B has 3 O at 1.38 Å. O1 has 1 B at 1.38 Å and 2 Fe at 2.12 Å. O2 has 2 Fe at 1.92 Å (102° apart) and 2 Pb at 2.35 and 2.36 Å. O3 has 1 B at 1.38 Å, 1 Fe at 2.05 Å (B–O–Fe 128°) and 1 Pb at 2.36 Å. The shortest Fe–Fe distance is 2.99 Å, Pb–Fe 3.37 Å and Pb–Pb 3.95 Å.", "Formation energy: −1.915 eV per atom, from fcc Pb (space group Fm-3m), ferromagnetic bcc Fe (space group Im-3m), α-rhombohedral B (space group R-3m) and O₂ molecules.", "Magnetism: antiferromagnetic, with no net moment. Spins are opposed in all of the Fe–Fe pairs at 2.99 Å. The spins form alternating (010) layers, 3.0 Å apart. The moments within atomic spheres, whose radii are about 0.4 of each atom's shortest bond and so grow with it, are Fe ±3.83, O3 ±0.06 μB.", "This is the lowest state found from 13 collinear starts. On the structure relaxed from parallel spins, rougher runs with fewer k-points give the states these energies in meV per Fe, by the share of Fe–Fe pairs that are opposed: this order (all at 2.99 Å, none at 5.48 Å and none at 7.08 Å), −71; all at 2.99 Å, half at 5.48 Å and none at 7.08 Å, −61; all at 2.99 Å, half at 5.48 Å and all at 7.08 Å, −60; all at 2.99 Å, all at 5.48 Å and none at 7.08 Å, −50; parallel, 0. With each relaxed and with the full k-points, this state lies 77 meV per Fe below parallel spins. The list leaves out further states, from −45 up.", "Band gap (r²SCAN): 1.58 eV, indirect, from the zone-boundary point k = (0.5, 0.5, 0.5) to the zone-boundary point k = (0, 0.5, 0). The least direct gap is 1.60 eV, at the zone-boundary point k = (0, 0.5, 0). Spin–orbit coupling, which is left out, may narrow this gap. In our tests on 186 insulators with lead, pooled over methods from PBE and r²SCAN to hybrids and G₀W₀, it took 0.3 eV off the gap in the median, and up to 1.4. Here k is in the reciprocal axes of the conventional cell."]}, "run_times": {"this_calculation": ["The learned potential PET-OMat, first guess at the structure, which DFT may not use (28 atoms): 12 s on 4 vCPUs (Intel Xeon).", "VASP, r²SCAN single point, 4 runs (28 atoms, light settings): from 8.8 min (3×3×3 k-mesh) to 20 min (16 k-points, spin-polarised) on 4 vCPUs, summing to 60 min.", "VASP, r²SCAN single point, 13 runs (spin-polarised): from 4.3 min (28 atoms, 3×3×3 k-mesh, light settings) to 32 min (28 atoms, 72 k-points) on 16 vCPUs, summing to 3.7 h.", "The learned potential PET-OMat, finite-difference Hessian to precondition DFT's relaxation, 2 runs (28 atoms): 11 to 14 s each on 4 vCPUs (AMD EPYC).", "VASP, r²SCAN relaxation, 2 runs (28 atoms, 3×3×3 k-mesh, spin-polarised, 4 steps): 22 to 26 min each on 16 vCPUs (AMD EPYC).", "VASP, r²SCAN single point with band energies (28 atoms, 72 k-points, bands at 129 k-points, spin-polarised): 81 min on 32 vCPUs (AMD EPYC).", "Together these used 120 vCPU-hours."]}}